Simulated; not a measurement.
{"formula": "MnPaNpO6", "space_group": "P2_1/c", "property": "Mössbauer parameters", "of": {"nucleus": "237Np"}, "method": {"name": "r²SCAN", "program": "dft", "known_error": "In our tests its isomer shifts missed 6 measured ones by 6 mm/s on average, of a range of 92."}, "notes": ["The parameters are for atoms at rest. They are calculated with harder PAW data than usual. Velocities are for the γ ray of 59.54 keV. They are calculated without the U, on the structure and in the magnetic order that r²SCAN+U gave. The coupling is eQVzz, for the ground level's tabulated quadrupole moment Q of +3886 mb (Stone, IAEA, INDC(NDS)-0833, 2021).", "The isomer shift is against NpAl₂, from the density at the nucleus by a straight line that is fitted to the measured shifts of 6 sites. So few sites, of which only one is in a metal, make the known error itself unsure. The one of Np(VI) was missed by 16 mm/s when it was left out of the fit. We haven't compared this nucleus's calculated couplings with measured ones.", "Spin–orbit coupling is left out, which can move the gradients at and beside Pa and Np. In our tests it moved some heavy elements' by next to nothing, and Bi's in Bi₂Se₃ by over half.", "The gradients are those of the magnetic state, whose order, uneven filling of the orbitals or slight distortion can give a site a gradient or an asymmetry that the structure's symmetry forbids.", "The remaining notes are on the crystal's structure and ground state.", "Few compounds of Pa have been made, so a missing competing phase is likelier than usual.", "The ground state's moments on neptunium are the spins alone, without the orbital moments that spin–orbit coupling brings. The real moments on neptunium, and their order, may be quite different, or they may vanish.", "In our tests on oxides, the gap in r²SCAN with a U missed measured ones by 0.5 eV on average, and was about as often too wide as too narrow.", "r²SCAN+U can choose the wrong magnetic order, or give one to a crystal that really has none."], "caution": "The crystal's structure or ground state is in some doubt; see the notes after the results.", "structure": {"cell": {"a": 5.837, "b": 10.45, "c": 8.463, "beta": 101.12}, "sites": [["Mn", "4e", 0.1811, 0.2456, 0.4788], ["Pa", "4e", 0.2671, 0.5748, 0.3475], ["Np", "4e", 0.2875, 0.5807, 0.8477], ["O", "4e", 0.0827, 0.0946, 0.8516], ["O", "4e", 0.0854, 0.7449, 0.4022], ["O", "4e", 0.0965, 0.0813, 0.3507], ["O", "4e", 0.3887, 0.5488, 0.1134], ["O", "4e", 0.3922, 0.5418, 0.6088], ["O", "4e", 0.4946, 0.24, 0.6378]], "relaxed_in": "r²SCAN+U (U = 1.7 eV on Mn and 1 eV on Np)", "starting_structure": "a calculated one from the Alexandria database"}, "values": {"sites": {"Np": {"isomer_shift_mm_per_s": -30, "quadrupole_coupling_mm_per_s": null}}}, "ground_state": {"method": "r²SCAN+U", "program": "dft", "energy_above_hull_meV_per_atom": 123, "magnetic_order": "antiferromagnetic", "kind_of_order_is_decided_in_this_method": false}, "notes_on_the_results": {"notes": ["At Np the calculation gives a quadrupole coupling eQVzz of −38.90 mm/s, from Vzz = −19.9 at 54° to its shortest bond (to O) and η = 0.62, with Vzz in 10²¹ V/m².", "No quadrupole coupling is given as a value, since the f shell may be partly filled, and this calculation can't be relied on for which of its orbitals are filled.", "No hyperfine field is given, since at Np it usually comes mostly from the 5f electrons' orbital moment, which needs spin–orbit coupling.", "The remaining notes are on the crystal's structure and ground state.", "The crystal's relaxation began in space group P-31c with 18 atoms in the primitive cell, and didn't keep that symmetry.", "Against the structure on which the magnetic orders were first compared, the lowest one's relaxation strains the crystal by up to 11.6% and shifts atoms by up to 1.86 Å.", "The electrons with a U may settle in several states, and this is the lowest that a search found in this cell. An order of f orbitals can distort a crystal far more here than it really does."]}, "run_times": {"this_property": ["r²SCAN single point, 2 runs (72 atoms, spin-polarised): 3.7 min (12 k-points) and 12 min (40 k-points) on 16 vCPUs (Intel Xeon).", "r²SCAN single point with electric field gradients (72 atoms, 40 k-points, spin-polarised, 800 eV cutoff): 26 min on 32 vCPUs (Intel Xeon).", "Together these used 18 vCPU-hours."]}}